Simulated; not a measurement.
{"formula": "ZnGa2Se4", "space_group": "I-4", "property": "point defect", "of": {"defect": "Ga on Zn's site"}, "method": {"name": "r²SCAN supercell at one k-point, searched from several starting structures in PBEsol, corrected for its size, and set against HSE06's band edges", "program": "VASP 6.6.1, with our DFT code for the band edges and the permittivity, and pydefect 0.10.1 for the correction", "known_error": "This sort of defect wasn't checked systematically, but donors' levels deeper than 0.1 eV were 0.4 eV from measured ones on average, and anion vacancies' 0.6 eV; formation energies were 0.5 eV off for Schottky and Frenkel pairs, nearly all in halides, and a like calculation of neutral oxygen vacancies was 0.8 eV off."}, "notes": ["Charges from +1 to −1 were calculated, in a supercell of 56 atoms whose images lie 11.1 Å apart. There, at one mean-value k-point, away from Γ, VASP relaxed eleven defect structures with PBEsol, and then, with r²SCAN, the best at each charge that the defect held. A relaxation stops, often at its first step in the second functional, once it is predicted to gain under 4 meV more in the first or 8 meV in the second, and that gain is counted. One that runs out of steps may have up to 50 meV left. The size correction (after Kumagai and Oba) uses a static permittivity of 9.6 to 10.1 by axis.", "The remaining notes are on the crystal's structure and ground state.", "The gap in r²SCAN is typically 20 to 30% too narrow, by our tests."], "values": {"host_band_gap_eV": 2.52, "stable_charges": [1, 0, -1], "transition_levels": [{"charges": "+1/0", "above_valence_band_eV": 2.4, "below_conduction_band_eV": 0.12}, {"charges": "0/-1", "above_valence_band_eV": 2.43, "below_conduction_band_eV": 0.09}], "formation_energy_with_fermi_level_at_valence_band_top_eV": {"+1": -1.34, "0": 1.06, "-1": 3.49}, "formation_energy_with_fermi_level_in_mid_gap_eV": -0.08, "growth_for_these_energies": {"favours_the_defect": "most", "chemical_potentials_from_elements_at_0_K_eV": {"Ga": -0.64, "Zn": -1.13}, "in_equilibrium_with": ["solid Ga₇Se₁₀ (structure by analogy)", "solid GaSe from the Materials Project"]}, "opposite_growth": {"chemical_potentials_from_elements_at_0_K_eV": {"Ga": -1.85, "Zn": -1.7}, "in_equilibrium_with": ["elemental Se", "solid ZnSe from the Materials Project"], "adds_to_formation_energy_eV": 0.65}, "unpaired_electrons": {"+1": 0, "0": 1, "-1": 0}}, "structure": {"cell": {"a": 5.569, "c": 10.929}, "sites": [["Zn", "2a", 0, 0, 0], ["Ga", "2b", 0, 0, 0.5], ["Ga", "2c", 0, 0.5, 0.25], ["Se", "8g", 0.2362, 0.257, 0.6322]], "relaxed_in": "r²SCAN", "starting_structure": "a calculated one from the Materials Project"}, "ground_state": {"method": "r²SCAN", "program": "our DFT code", "energy_above_hull_meV_per_atom": 0, "magnetic_order": "none"}, "notes_on_the_results": {"notes": ["Aligned by the mean electrostatic potential, HSE06's valence-band top lies 0.28 eV below r²SCAN's, and its conduction-band bottom 0.21 eV above r²SCAN's, whose gap is 2.02 eV with the supercell's settings. Unless it is said below, a deep level stays put while those edges move, so its depth changes by that edge's shift.", "At a charge of +1, it has 4 Se at 2.46 Å, where Zn had 4 Se at 2.47 Å. At a charge of 0, with one unpaired electron and 31% of the atoms' spin on one Ga, it has 4 Se at 2.54 Å, where Zn had 4 Se at 2.47 Å. At a charge of −1, it has 4 Se at 2.69 to 2.81 Å, where Zn had 4 Se at 2.47 Å, and lies 0.6 Å off the site.", "With the Fermi level less than 1.34 eV above the valence-band top its energy is below zero, so it would form until it had pushed the Fermi level back.", "The level (0/−1) lies inside r²SCAN's own conduction band, and would leave the gap if it moved with that edge to HSE06's. The level (0/−1) lies so near the conduction-band bottom that the charge −1 may not be stable. The charge 0 is stable by only 0.02 eV, which is within this method's error, so it may not be stable at all. Only the nearest neighbours are listed, so longer bonds may be left out. HSE06 often makes so wide a gap too narrow, by a few tenths of an eV or, in the widest, by over 2 eV, so levels may lie further from one edge or both than is given, and one just inside the true gap may be missed. The edges' error also passes into the formation energies of charged states, and of those with a shallow or localised carrier."]}, "run_times": {"this_property": ["Our DFT code, r²SCAN single point (7 atoms, 4×4×4 k-mesh): 7 s on 4 vCPUs (AMD EPYC).", "Our DFT code, HSE06 single point with band energies (7 atoms, 4×4×4 k-mesh, bands at 2 k-points): 37 s on 16 vCPUs (AMD EPYC).", "Our DFT code, r²SCAN single point with band energies (7 atoms, 128 k-points, bands at 4 k-points): 13 s on 4 vCPUs (AMD EPYC).", "Our DFT code, r²SCAN DFPT Γ-point phonons, permittivity and Born charges with their ground state (7 atoms, 5×5×5 k-mesh, further k-points of its own for the field's response): 41 s on 16 vCPUs (AMD EPYC).", "pydefect, finite-size charge corrections, 10 runs: 2 to 3 s each on 4 vCPUs (AMD EPYC), summing to 24 s.", "Its runs, timed or not, include those on the perfect crystal, and any on an element, but not those behind its hull of competing phases."]}}